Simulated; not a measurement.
{"formula": "Ge3As2P", "space_group": "C2/m", "property": "band gap", "method": {"name": "HSE06, without phonons or spin–orbit coupling, but for the values that name the coupling", "program": "dft"}, "notes": ["HSE06's band edges were sought on its k-mesh, at points where the ground state's bands lie at or near their edges, and where its own levels pointed to a narrower gap. So a place that symmetry doesn't fix is usually taken from those bands, and is only rough.", "Coordinates of k are in the reciprocal axes of the conventional cell."], "structure": {"cell": {"a": 15.843, "b": 3.729, "c": 9.525, "beta": 103.19}, "sites": [["Ge", "4i", 0.0681, 0, 0.0917], ["Ge", "4i", 0.2554, 0, 0.709], ["Ge", "4i", 0.3701, 0, 0.5745], ["As", "4i", 0.0331, 0, 0.3331], ["As", "4i", 0.3419, 0, 0.9566], ["P", "4i", 0.339, 0, 0.3226]], "relaxed_in": "r²SCAN+rVV10", "starting_structure": "a calculated one, made by putting other elements into a structure from the Materials Project or the Crystallography Open Database and relaxing it with the learned potential PET-OMat"}, "values": {"band_gap_eV": 0.99, "gap_type": "indirect", "valence_top_at": "zone-boundary point k = (1, 0, −0.5)", "conduction_bottom_at": "near k = (1, 0.47, −0.5)", "least_direct_gap_eV": 1.11, "least_direct_gap_at": "near k = (0.94, 0, −0.39)", "band_gap_with_spin_orbit_eV": 0.99}, "ground_state": {"method": "r²SCAN+rVV10", "program": "dft", "energy_above_hull_meV_per_atom": 1, "band_gap_eV": 0.65, "magnetic_order": "none"}, "notes_on_the_results": {"notes": ["Spin–orbit coupling doesn't change the gap in r²SCAN on this structure, and so is taken not to change HSE06's."], "on_the_method": {"known_error": "In our tests on 27 semiconductors to which it gave under 1 eV, HSE06 missed the measured gap by 0.2 eV on average."}}, "run_times": {"this_property": ["HSE06 single point with band energies (12 atoms, 60 k-points, bands at 5 k-points): 39 s on 16 vCPUs (AMD EPYC).", "r²SCAN single point, 2 runs (12 atoms): 10 s (36 k-points) and 15 s (144 k-points) on 4 vCPUs (AMD EPYC).", "r²SCAN single point with band energies, 2 runs (12 atoms, 96 k-points): 8 s (bands at 39 k-points) and 20 s (bands at 139 k-points) on 16 vCPUs (AMD EPYC).", "r²SCAN single point with band energies (12 atoms, 96 k-points, bands at 20 k-points): 18 s on 4 vCPUs (AMD EPYC).", "r²SCAN+SOC single point with band energies (12 atoms, 60 k-points, with a search for the band edges over many further k-points): 17 s on 16 vCPUs (AMD EPYC).", "Together these used 25 vCPU-minutes.", "Of these, the runs added for a study of the band edges with spin–orbit coupling (methods run: r²SCAN, r²SCAN+SOC) used 15 vCPU-minutes.", "A calculation may also rest on runs that weren't added for it."]}}